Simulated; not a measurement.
{"formula": "Ag4Zn2Al", "space_group": "Cmmm", "property": "plasma frequency and Fermi velocity", "method": {"name": "r²SCAN", "program": "The DFT code and BoltzTraP2 26.3.1", "known_error": "In our tests on 28 metals, its plasma frequencies missed the measured ones by 13% in the median and were mostly too high, most of all in the magnets Fe and FeSn, at 1.7 and 2.6 times the measured."}, "notes": ["BoltzTraP2 interpolated the bands from 1969 irreducible k-points. The sums over the Fermi surface are at 300 K, without spin–orbit coupling. The plasma frequency is Drude's, unscreened. All electrons are taken to have one mean free path λ, which isn't calculated. Correlations that make electrons heavier are left out."], "values": {"plasma_frequency_eV": 6.69, "rms_fermi_velocity_1e5_m_per_s": 9.89, "resistivity_times_mean_free_path_1e-16_ohm_m2": 11.5, "lowest_plasma_frequency_eV": 6.14, "highest_plasma_frequency_eV": 7.58, "resistivity_times_mean_free_path_along_best_axis_1e-16_ohm_m2": 9.39, "resistivity_times_mean_free_path_along_worst_axis_1e-16_ohm_m2": 13.4}, "structure": {"cell": {"a": 6.886, "b": 8.298, "c": 4.158}, "sites": [["Ag", "4e", 0.25, 0.25, 0], ["Ag", "4h", 0.2911, 0, 0.5], ["Zn", "4j", 0, 0.2238, 0.5], ["Al", "2a", 0, 0, 0]], "relaxed_in": "r²SCAN", "starting_structure": "a calculated one from the Alexandria database"}, "ground_state": {"method": "r²SCAN", "program": "dft", "energy_above_hull_meV_per_atom": 66, "magnetic_order": "none"}, "notes_on_the_results": {"notes": ["The plasma frequency is 7.58 eV along c, 6.26 along a and 6.14 along b, with a root mean square of 6.69. On their own k-mesh, these sums have 0.30 states per eV and atom at the Fermi level.", "The resistivity times λ is 9.39 × 10⁻¹⁶ Ω m² along c, 12.7 along a and 13.4 along b, with a harmonic mean of 11.5."]}, "run_times": {"this_property": ["r²SCAN single point with band energies (7 atoms, 360 k-points, bands at 112 k-points): 13 s on 4 vCPUs (AMD EPYC).", "r²SCAN single point with band energies, 7 runs (7 atoms, 360 k-points): from 8 s (bands at 283 k-points) to 12 s (bands at 984 k-points) on 16 vCPUs (AMD EPYC), summing to 76 s.", "BoltzTraP2, band interpolation and Boltzmann transport, 4 runs (7 atoms, 5 bands): from 13 s (112 irreducible k-points) to 36 s (1,969 irreducible k-points) on 4 vCPUs (AMD EPYC), summing to 80 s.", "Together these used 26 vCPU-minutes."]}}